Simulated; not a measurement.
{"formula": "Sn(HF2)F3", "space_group": "C2/c", "property": "refractive index and optical absorption", "method": {"name": "r²SCAN+rVV10 by independent particles, moved to HSE06's gap, without excitons, local fields, phonons or spin–orbit coupling", "program": "dft", "known_error": "In our tests on 54 crystals with direct gaps over 1.2 eV, it missed the refractive index measured below the gap by 3% on average, while Abbe numbers were about a quarter too high, and absorption near the edge was often only half the measured."}, "notes": ["Local fields would lower the index and the absorption most for light polarised perpendicular to its chains.", "The onsets rest on HSE06's gap, which is too narrow in such halides, and leave out excitons, which lower a real edge and so take back part of that error. In our tests on five, that gap lay from 1.5 eV under the measured edge of absorption to 0.3 above it.", "The remaining notes are on the crystal's structure and ground state.", "The gap of a halide in r²SCAN+rVV10 is typically 25 to 35% too narrow, by our tests."], "structure": {"cell": {"a": 9.324, "b": 5.517, "c": 7.697, "beta": 121.61}, "sites": [["Sn", "4a", 0, 0, 0], ["H", "4e", 0, 0.3424, 0.25], ["F", "4e", 0, 0.868, 0.25], ["F", "8f", 0.0555, 0.3232, 0.4215], ["F", "8f", 0.2311, 0.0762, 0.1676]], "relaxed_in": "r²SCAN+rVV10", "starting_structure": "a calculated one from the Alexandria database"}, "values": {"refractive_index_at_long_wavelengths": 1.46, "electronic_permittivity": 2.13, "refractive_index_at_589_nm": 1.47, "refractive_index_at_589_nm_by_polarisation": {"along b": 1.44, "at 19° from a": 1.47, "at 51° from c": 1.5}, "birefringence_at_long_wavelengths": 0.063, "birefringence_at_589_nm": 0.065, "abbe_number": 78, "onset_of_direct_absorption_at_1_per_μm_eV": 6.77, "onset_above_band_gap_eV": 0.23, "onset_of_direct_absorption_at_10_per_μm_eV": 7.69, "direct_absorption_at_589_nm_per_μm": 0, "efficiency_of_an_ideal_solar_cell_0.5_μm_thick_by_direct_absorption_percent": 0.0}, "ground_state": {"method": "r²SCAN+rVV10", "program": "dft", "energy_above_hull_meV_per_atom": 46, "magnetic_order": "none"}, "notes_on_the_results": {"notes": ["Every transition is moved up by 1.52 eV, which makes the least direct gap 6.54 eV, as in HSE06. That is also its band gap.", "The transition across r²SCAN+rVV10's least direct gap, at Γ, is forbidden or nearly so: its Kane energy 2|p|²/m is under 0.01 eV. The first transition at that point whose mean Kane energy is 1 eV or more lies 1.05 eV higher.", "Some polarisation reaches 1 per μm at 6.69 eV, and at 7.23 eV all of them do, a spread of 0.54 eV. The first polarisation lies along b and the last nearly perpendicular to the bc plane, 90° apart.", "Up to 14 eV, the mean ε₂, smoothed by 0.1 eV, has peaks of 1.2 at 9.3 eV, 1.0 at 10.6 eV, 1.2 at 11.7 eV and 2.0 at 13.8 eV."]}, "run_times": {"this_property": ["HSE06 single point with band energies (14 atoms, 36 k-points, bands at 3 k-points): 19 s on 16 vCPUs (Intel Xeon).", "r²SCAN+rVV10 single point with independent-particle optics (14 atoms, 100 k-points, 89 bands, k·p interpolation between the k-points): 55 s on 4 vCPUs (Intel Xeon).", "r²SCAN+rVV10 single point with independent-particle optics (14 atoms, 100 k-points, 1 k-point for the optics, 26 empty bands): 31 s on 4 vCPUs (Intel Xeon).", "Together these used 11 vCPU-minutes."]}}